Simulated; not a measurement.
{"film": "amorphous In–Ga–Zn oxide (In:Ga:Zn = 2:2:1)", "defect": "one Cl in place of an O", "series": "Cl atoms in place of O in amorphous In–Ga–Zn oxide (In:Ga:Zn = 2:2:1), from site to site", "method": "Plane-wave PAW DFT in our DFT code, at the one k-point (¼, ¼, ¼) and at the film's own fixed lattice. r²SCAN found the structures, with the middle of a smooth cutoff at 330 eV in the searches and then at 540 eV. HSE06, DD-PBE0 and HISS are single points at those structures, at 510 eV. DD-PBE0 has 1/ε∞ = 0.278 of exact exchange, by the film's calculated ε∞, and HISS is a double range-separated hybrid. An even number of electrons was relaxed without spin, and then tested for a lower magnetic state in r²SCAN, but not in the hybrids. \"HSE06, relaxed\" is no single point, but has each structure converged again in HSE06. At each charge DFT relaxed starting structures about the site. Where a first round of those gave a form of the wanted sort, with an even number of electrons, a learned potential proposed more. The lowest form of that sort was taken, which needn't be the lowest in the cell. Where hops were searched, it then settled, step by step, into any lower minimum that it reaches with its charge kept, either over less than 0.2 eV or, if that minimum is no hop away, by a way no higher than its lowest hop. The film wasn't annealed about it. At +1 it's the ion Cl⁻ at the chosen O's site, or within 2.5 Å of it. At −1, r²SCAN searched for a form that traps two further electrons on metals, of which one lies within 4.2 Å of that site or of the ion. Where there is none, or the level (+1/−1) lies over the conduction edge, it's a shallow donor as far as this search shows, and any such trap is at most metastable. Its starts had the ion at or beside its site, so that form and level are for an ion that has had no time to diffuse away. Parting into a neutral vacancy and a distant ion is often lower, and is estimated apart, where both were calculated. That adds the vacancy's formation energy to that of the added ion that is its cell's lowest in r²SCAN, with no interaction or barrier. Charge 0 wasn't searched, since all three traps of one electron that we tested gave it to the band in a larger cell. A formation energy has the Fermi level at the same method's conduction edge, counts Cl from ½Cl₂ and O from ½O₂ at rest, and has Kumagai and Oba's correction for a charge's images. A level (q/q′) is the Fermi level at which those charges' lowest forms tie. Unless they say otherwise, levels are counted from the same method's conduction edge in the perfect cell, with its atoms at rest, so a positive one is in the band. The valence edge is that cell's highest filled level, and a level under it means that the holes would rather be in the band. Two charges' forms may lie at different places, and what is calculated from both then includes the energy of that move. The edges are from a 2×2×2 mesh through Γ. Electrons that spread over more than a quarter of the atoms are the band's, and give no value. Atoms' charges and spins, lengths and harmonic wavenumbers are r²SCAN's, the last with all but the defect's own atoms held. A free energy adds the ideal gases, those atoms' modes and an O₂'s spin states, less the chosen O's three modes for each O of the film that those atoms include or replace, and no other change in the film's vibrations or edges. To see whether the glass itself had relaxed, each of r²SCAN's forms was undone and relaxed, which can miss a gain. A form one hop away wasn't, and may include one. It's the end of a hop that was recorded, and others may end lower. In, Ga and Zn count as bonded to O, F or N within 2.65, 2.35 and 2.5 Å, and to Cl within 0.35 more. Two anions are bonded within 2.1 Å, or 2.3 with Cl. A metal's count of O leaves out an added O₂. Its bond to O is broken or made if it passes that length by 0.15 Å on both sides. Coordinates are in Å from the middle of the defect's anions, or from the O that has most of a lone hole, as are a form's distances to the chosen site and to other forms. The film's change leaves out any atom that is added or taken out, with its bonds.", "film's_making": "The film is modelled by 8 cubic, periodic and stoichiometric cells of 168 atoms, with no surface and no hydrogen of their own. A learned potential cooled each from a melt, at 10 K/ps from 1,900 to 700 K, at no pressure. r²SCAN relaxed the cells to zero pressure, though a cube keeps a shear stress of about 1 GPa, and aged them: it put a vacancy (neutral, and +2) or a proton at each O, or a hydride beside each metal atom, relaxed, undid that and relaxed again, and kept any form that was over 0.04 eV lower with no O–O or metal–metal bond. A wider search can still find lower ones. A sputtered or ALD film isn't made so, and its structure may differ.", "known_errors": "At 30 sites of ten such defects in three compositions, r²SCAN's search was repeated with up to twice the starts and other random shakes. Of their 55 forms, 51 kept their energy within 0.05 eV. The other four differed by 0.3 to 0.5 eV (20 to 35% of r²SCAN's mean gap), two each way, so a search can miss a lower form. The two that fell were among the five traps beside F or Cl, so the level (+1/−1) may well be too high, there by 0.15 eV. In cells four times as large, relaxed again in r²SCAN at the lower cutoff and with no new search, 55 formation energies moved by 0.13 eV, and 39 levels by 0.12 (root mean squares; both about 9% of that gap). Those of charged added O, of two holes and of two trapped electrons moved by up to 0.5. At the same structures, 16 r²SCAN levels differed in VASP by 0.04 eV, and 47 formation energies by 0.08 (root mean squares; 3 and 6% of that gap). At 15 sites this defect's formation energy at +1 was higher there, by 0.13 eV (9%) on average, for a reason that we haven't traced. From each method's conduction edge, 27 two-electron levels of added O, and of N, F or Cl in an O's place, lay on average 0.60 eV higher in r²SCAN than in the RPA with G₀W₀'s edge, and 0.42 higher in HSE06 (20 and 14% of G₀W₀'s gap). DD-PBE0's and HISS's differed from the RPA's by 2 and 4% of it (root mean squares).", "lab_check": "No energy or level of this defect in an amorphous film was compared with a measurement, so those and their trends with composition are unchecked. In crystals, the enthalpies of making ZnCl₂, GaCl₃ and InCl₃ from their metals' oxides and Cl₂, with O₂ given off, were compared with measured ones, at 298 K and with r²SCAN's harmonic modes. HSE06's were 0.06 eV off for each Cl (a root mean square; 25% of these small enthalpies), within our bar of 0.2 eV, r²SCAN's 28%, DD-PBE0's 24% and HISS's 9%. HSE06's changes between metals were off by 12% of the measured changes, within our bar of 50%. None has dispersion, which would lower these open crystals, so errors may cancel there. HSE06's gap of amorphous InGaZnO₄ is 21% under measured ones, and DD-PBE0's and HISS's are 8 to 9% over.", "cell": {"atoms": "In28 Ga28 Zn14 O98", "side_Å": 12.84, "film's_density_g/cm³": 5.88}, "site": "cell 3, site 73 (In2GaZn), an O that was chosen at random, apart from its cell's others", "that_O_in_the_perfect_film": {"its_metals_(and_how_many_O_each_has)": "Ga at 1.93 Å (5 O), In at 2.09 Å (6 O), Zn at 2.15 Å (5 O), In at 2.15 Å (6 O)", "Bader_charge_e": -1.29, "electron's_potential_energy_over_the_mean_at_O_eV": 0.17, "atoms_within_3.5_Å_of_it_xyz": "O 0.00 0.00 0.00; Ga -0.37 0.87 1.68; In -1.87 -0.87 -0.34; Zn 1.50 1.47 -0.44; In 1.43 -1.59 0.27; O -1.84 -0.39 1.83; O 0.48 2.43 0.99; O 2.79 0.16 0.25; O 1.15 0.22 2.62; O -1.46 -0.34 -2.46; O -0.33 -2.90 0.17; O 1.05 -1.84 -2.04; O 1.45 1.00 -2.41; Ga 0.29 -0.45 -3.00; O -0.61 2.78 -1.83"}, "cell's_gap_eV": {"r²SCAN": 1.36, "HSE06": 2.49, "DD-PBE0": 3.46, "HISS": 3.41, "HSE06, relaxed": 2.51}, "calculated_static_permittivity_in_the_correction": 12.5, "charges": [{"charge": "+1", "starting_structures": "35", "it_is": "a chloride ion", "its_anions": [{"atom": "Cl", "its_metals_(and_how_many_O_each_has)": "Ga at 2.51 Å (4 O), In at 2.54 Å (4 O), Zn at 2.68 Å (5 O), In at 2.88 Å (4 O)", "Bader_charge_e": -0.64}], "from_the_chosen_site_Å": 0.9, "film's_change": {"furthest_move": "Zn by 1.78 Å", "move_over_0.5_Å": "1 Zn, 1 In and 5 O", "bonds_broken": "2 In–O, 1 Ga–O and 2 Zn–O", "bonds_made": "1 In–O and 2 Zn–O"}, "atoms_within_3.5_Å_xyz": "Cl 0.00 0.00 0.00; Ga -0.83 1.59 1.76; In -2.51 -0.08 -0.39; Zn 1.45 2.21 -0.42; O 0.45 -1.36 -2.49; In 1.26 -2.48 0.75; O -0.68 -2.80 0.11; O -2.27 0.37 1.74; O 2.73 1.04 0.45; O 0.71 1.00 2.70; O -0.03 2.89 0.77; Ga -0.22 0.23 -3.02; O 0.92 1.70 -2.37; O -1.94 0.46 -2.38; Zn -0.52 -2.83 -1.88", "its_own_atoms'_wavenumbers_cm⁻¹": [248, 248, 193], "formation_energy_eV": {"r²SCAN": 2.24, "HSE06": 2.43, "DD-PBE0": 2.81, "HISS": 2.74, "HSE06, relaxed": 2.47}, "of_which_the_images'_correction_in_r²SCAN_eV": 0.08, "to_add_for_a_free_energy_eV": {"against": "1 bar of Cl₂ and 0.2 bar of O₂"}}, {"charge": "−1", "starting_structures": "62, of which 39 shared their charge with a band, or had no bond to hold it", "it_is": "a chloride ion, with two electrons trapped near it", "its_anions": [{"atom": "Cl", "its_metals_(and_how_many_O_each_has)": "Ga at 2.51 Å (4 O), In at 2.51 Å (5 O), In at 2.88 Å (6 O)", "Bader_charge_e": -0.68}], "trapped_electrons": {"of_the_highest_filled_level": "In with 5 O has 19% (and gains 0.58 e), Ga with 3 O has 19% (and gains 0.53 e)", "closest_of_those_metals": "In–Ga at 2.62 Å, against 3.18 in the perfect film"}, "from_the_chosen_site_Å": 1.01, "film's_change": {"furthest_move": "O by 2.33 Å", "move_over_0.5_Å": "9 O, 3 Zn and 2 Ga", "bonds_broken": "3 In–O, 4 Ga–O and 4 Zn–O", "bonds_made": "2 In–O, 4 Ga–O and 6 Zn–O"}, "atoms_within_3.5_Å_xyz": "Cl 0.00 0.00 0.00; Ga -0.09 0.23 2.50; In -1.72 -1.81 0.24; Ga 0.29 -1.11 -2.52; O 0.50 1.95 1.98; In 1.69 -2.18 0.82; O -1.48 -1.14 2.31; O 1.37 -2.27 -1.43; O -0.91 0.29 -2.87; O 1.68 0.45 -2.51; O 1.33 -0.91 2.69; O -1.28 -2.19 -1.91; In 0.55 3.19 0.15; In -2.69 0.56 -1.92; Ga 1.10 2.28 -2.24; O -3.40 -0.65 -0.36; O -0.10 -3.41 0.76", "its_own_atoms'_wavenumbers_cm⁻¹": [262, 243, 128], "trapped_electrons'_Kohn–Sham_level_from_the_conduction_edge_eV": {"r²SCAN": -0.36, "HSE06": -0.98, "DD-PBE0": -1.85, "HISS": -1.54, "HSE06, relaxed": -1.09}, "formation_energy_eV": {"r²SCAN": 3.61, "HSE06": 3.43, "DD-PBE0": 3.03, "HISS": 3.27, "HSE06, relaxed": 3.35}, "of_which_the_images'_correction_in_r²SCAN_eV": 0.06, "to_add_for_a_free_energy_eV": {"against": "1 bar of Cl₂ and 0.2 bar of O₂"}}], "between_the_charges'_forms_in_r²SCAN_Å": {"+1 and −1": 1.8}, "levels_from_the_conduction_edge_eV": {"(+1/−1)": {"r²SCAN": 0.69, "HSE06": 0.5, "DD-PBE0": 0.11, "HISS": 0.27, "HSE06, relaxed": 0.44}}, "stablest_of_these_charges_at_the_conduction_edge,_before_any_hop": {"r²SCAN": "+1", "HSE06": "+1", "DD-PBE0": "+1", "HISS": "+1", "HSE06, relaxed": "+1"}, "those_methods_agree_on_it": true, "notes": ["At charge +1, this is the form into which it settled while its hops were searched, 0.10 eV under the first search's lowest in r²SCAN. ", "At charge −1, in r²SCAN, the highest filled level lies within 0.55 eV of the conduction edge, so in a larger cell the band may take its electrons.", "At charge −1, the film doesn't go back once the defect is undone, but in r²SCAN stays 1.81 eV over where it began.", "In r²SCAN, HSE06, DD-PBE0, HISS and relaxed HSE06 it's a shallow donor here, unless the ion can leave its site behind, and this form at −1 is at most metastable."], "note_on_the_runs": "A run of rough relaxations has up to four, with the time of all and the steps of the longest.", "run_times": ["rough r²SCAN relaxations of a search, in our DFT code, 50 runs (168 atoms): 83 to 1,731 s each on 4 vCPUs (AMD EPYC, Intel Xeon).", "relaxations with a learned potential, and not DFT (168 atoms): 8 s on one shared H100.", "r²SCAN relaxation and single point, in our DFT code, 5 runs (168 atoms): 179 to 454 s each on 8 vCPUs (AMD EPYC, Intel Xeon).", "single points in HSE06, DD-PBE0, HISS, with the search for lower states, in our DFT code, 3 runs (168 atoms): 43 to 86 s each on one H100.", "HSE06 relaxation and single point, in our DFT code, 3 runs (168 atoms): 23 to 29 s each on one H100.", "r²SCAN force constants by finite differences, in our DFT code, 4 runs (168 atoms): 257 to 877 s each on 8 vCPUs (AMD EPYC, AMD EPYC 9755, Intel Xeon).", "the molecule Cl₂ in each method, with its modes, in our DFT code (2 atoms): 482 s on 8 vCPUs (Intel Xeon).", "the molecule O₂ in each method, in our DFT code (2 atoms): 53 s on one H100.", "rough r²SCAN relaxations of a search, in our DFT code (168 atoms): 45 s on 8 vCPUs (AMD EPYC).", "single points in HSE06, DD-PBE0, HISS, with the search for lower states, in our DFT code (168 atoms): 45 s on one H200.", "HSE06 relaxation and single point, in our DFT code (168 atoms): 24 s on one H200.", "single points in r²SCAN, HSE06, DD-PBE0, HISS, with the search for lower states, in our DFT code (168 atoms): 126 s on one H200.", "single points in HSE06, with the search for lower states, in our DFT code (168 atoms): 35 s on one H200."]}